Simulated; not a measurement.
{"formula": "CaAu3InAl", "space_group": "C2/c", "property": "electric field gradients and quadrupole couplings", "method": {"name": "r²SCAN", "program": "dft", "known_error": "These runs use's own PAW data, which differ from the ground state's."}, "notes": ["The gradients are for atoms at rest. Vzz is the tensor's principal value of largest size. A coupling is the size of eQVzz/h, for the isotope's tabulated quadrupole moment Q (Stone, IAEA, INDC(NDS)-0833, 2021). A site's number counts its element's sites in the structure's order.", "Spin–orbit coupling is left out, which can move the gradients at and beside Au and In. In our tests it moved some heavy elements' by next to nothing, and Bi's in Bi₂Se₃ by over half."], "caution": "Some of these results are doubtful; see the notes after them.", "values": {"sites": {"Ca": {"Vzz_1e21_V_per_m2": 1.62, "asymmetry": 0.33, "isotope": "43Ca", "quadrupole_coupling_size_MHz": 1.6, "highest_NQR_line_MHz": 0.339}, "Au1": {"Vzz_1e21_V_per_m2": 28.9, "asymmetry": 0.4, "Vzz_axis": "at 90° to its shortest bond (to Al)", "isotope": "197Au", "quadrupole_coupling_size_MHz": 382, "highest_NQR_line_MHz": 196}, "Au2": {"Vzz_1e21_V_per_m2": 13.7, "asymmetry": 0.91, "Vzz_axis": "at 68° to its shortest bond (to Al)", "isotope": "197Au", "quadrupole_coupling_size_MHz": 181, "highest_NQR_line_MHz": 102}, "In": {"Vzz_1e21_V_per_m2": 21.8, "asymmetry": 0.12, "isotope": "115In", "quadrupole_coupling_size_MHz": 407, "highest_NQR_line_MHz": 67.7}, "Al": {"Vzz_1e21_V_per_m2": -0.29, "asymmetry": 0.7, "isotope": "27Al", "quadrupole_coupling_size_MHz": 1.04, "highest_NQR_line_MHz": 0.29}}}, "structure": {"cell": {"a": 6.398, "b": 14.171, "c": 6.042, "beta": 108.27}, "sites": [["Ca", "4e", 0, 0.2303, 0.25], ["Au", "4e", 0, 0.8045, 0.25], ["Au", "8f", 0.2131, 0.4252, 0.4244], ["In", "4e", 0, 0.6096, 0.25], ["Al", "4e", 0, 0.988, 0.25]], "relaxed_in": "r²SCAN", "starting_structure": "a calculated one from the Alexandria database"}, "ground_state": {"method": "r²SCAN", "program": "dft", "energy_above_hull_meV_per_atom": 97, "magnetic_order": "none"}, "notes_on_the_results": {"notes": ["By Löwdin's projections in the DFT code, Au1's d orbitals hold 9.70 electrons, and dxy + dx²−y² − (dxz + dyz)/2 − dz² is −0.05, with z along the axis of Vzz; Au2's d orbitals hold 9.63 electrons, and dxy + dx²−y² − (dxz + dyz)/2 − dz² is −0.03, with z along the axis of Vzz. These counts move charge from anions to cations, so they compare only between sites with like neighbours, and to about 0.03 electron. A positive imbalance makes Vzz more positive, but uneven p orbitals, which aren't counted, often outweigh it.", "The gradient at Au1 and Au2 is less sure than the known error says. Those of linear gold(I) were 11 to 38% too small, and those of square-planar gold(III) up to 1.9 mm/s off, most of all where the measured one is near zero.", "At Ca, In and Al, a coarser mesh of k-points may change the gradient by up to a quarter, or by 0.04 × 10²¹ V/m² where it is small.", "Where the asymmetry is near 1, Vzz's sign and axis say little."]}, "run_times": {"this_property": ["r²SCAN single point with electric field gradients (12 atoms, 864 k-points): 60 s on 16 vCPUs (Intel Xeon).", "r²SCAN single point with electric field gradients on a coarser k-mesh as a check (12 atoms, 420 k-points): 2.4 min on 4 vCPUs (Intel Xeon).", "r²SCAN single point (12 atoms, 336 k-points): 19 s on 16 vCPUs (AMD EPYC).", "Together these used 31 vCPU-minutes."]}}